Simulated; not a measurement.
{"material": "amorphous Ti₀.₆Si₀.₄O₁.₇₁N₀.₁₉ on 4H-SiC", "family": "amorphous insulators on GaN and silicon carbide", "design": {"channel": "4H-SiC", "host": "Ti", "guest": "Si", "share": 0.4, "nitrogen": 0.1}, "what": "band alignment of amorphous Ti₀.₆Si₀.₄O₁.₇₁N₀.₁₉ on 4H-SiC(0001)", "method": "The line-up is the mean of 10 stacks in r²SCAN, and the insulator's edges are the median of 6 vibrating cells in dielectric-dependent PBE0. All were quenched with the learned potential PET-MAD. The channel's edges are HSE06's, with spin–orbit coupling. The code is our DFT code, but for the channel's lattice and spin–orbit shift and the permittivity, which are VASP's. The interfaces are abrupt, with no interlayer. A stack has a gap if r²SCAN gives it over 0.3 eV at its one k-point. The others are averaged in, and the barriers are unsound if they are the majority. The optical permittivity is from r²SCAN in VASP.", "check_against_measurements": {"summary": "Barriers for holes were compared with 18 photoemission values from three groups, mostly of simple oxides on GaN. A change of insulator within one group's values was 0.63 eV off, against 1.03 eV for predicting no change, but among the metal oxides alone it was hardly better than predicting no change. Barriers for electrons failed the same check (1.6 eV off, no better than no change), and oxynitrides, the interface's own dipole and the other properties are unchecked.", "properties": {"barrier for holes": {"bar": "missed, with an error in a change of 0.63 eV, where 0.5 was allowed and predicting no change gives 1.03", "least_change_taken_as_resolved": "0.65 eV"}}, "failed": {"barrier for electrons": "an error in a change of 1.63 eV, against a bar of 0.50 and 1.60 for predicting no change"}}, "known_limit": "Against 12 measured cases on GaN and SiC, ten of this method's conduction edges were within about 0.8 eV, as often high as low. MgO's was about 3 eV too low, and that of an oxide of Al and Ti 1.5 eV too high. So a change in the barrier for electrons between insulators was no better than predicting none.", "caveats": ["By our own rule, a cell is partly crystallised if its cations' strongest Bragg peak is over half a perfect crystal's. Glassy ones have 0.15 to 0.4 of it, and some lie between.", "The hybrid's gaps of these glasses can miss those of real films by about 2 eV either way. Silica's is 9.9 eV against a measured 8.9 (Afanas'ev and Stesmans, 2000), and MgO's barriers on GaN are 2.3 eV for holes and 0.1 for electrons, against a measured 1.2 and 2.8 (Supardan and colleagues, 2019)."], "percent_of_stacks_with_a_gap": 100.0, "channel_gap_ev": 3.137, "values": {"electron_barrier_ev": 0.144, "hole_barrier_ev": 1.961, "insulator_gap_ev": 5.242, "density_g_cm3": 2.764, "optical_permittivity": 3.541}, "standard_errors_of_sampling": {"electron_barrier_ev": 0.125, "hole_barrier_ev": 0.168, "insulator_gap_ev": 0.168, "density_g_cm3": 0.069, "optical_permittivity": 0.09}, "partly_crystallised_but_counted_with_the_rest": {"stacks": "0 of 10", "cells_of_the_glass": "0 of 6"}, "definitions": "The barrier for holes is the channel's valence edge less the insulator's, and that for electrons is the insulator's conduction edge less the channel's. By our own rule, the glass's valence edge passes over one filled level for every 20 anions, which in oxides usually puts it 0.2 to 0.7 eV under the highest, and with nitrogen can put it further. Its conduction edge passes over up to as many empty levels that are spread over fewer than ten atoms.", "run_times": ["r²SCAN and HSE06 on the channel's crystal in our DFT code (8 atoms): 8 s on 16 vCPUs (Intel Xeon).", "melt, quench and vibrations of the glass with PET-MAD, 6 runs (110 atoms): 905 to 2,408 s each on 4 vCPUs (AMD EPYC, Intel Xeon).", "r²SCAN relaxation of the glass in our DFT code, 6 runs (110 atoms): 207 to 624 s each on 16 vCPUs (AMD EPYC, Intel Xeon).", "levels of the glass in our DFT code, once with HSE06 and twice with dielectric-dependent PBE0, 6 runs (110 atoms): 294 to 1,551 s each on 16 vCPUs (AMD EPYC, Intel Xeon).", "melt and quench of the insulator on the channel with PET-MAD, 10 runs (281 atoms): 583 to 1,686 s each on 16 vCPUs (AMD EPYC, Intel Xeon).", "r²SCAN relaxation of the stack in our DFT code, 10 runs (377 atoms): 145 to 398 s each on 16 vCPUs (AMD EPYC, Intel Xeon)."]}